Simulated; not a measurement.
{"material": "amorphous Ge₁₀Te₆₃Se₂₇", "family": "selector and phase-change alloys", "design": {"base": "Te", "second": "Ge", "second_percent": 10, "third": "Se", "third_percent": 27, "fourth": null, "fourth_percent": 0}, "nominal_atomic_percent": {"Ge": 10.0, "Se": 27.0, "Te": 63.0}, "method": "A learned potential (a NEP) cooled 6 melts of about 100 atoms (starting temperature 1200 K) at 0.7 K/ps, under 0.3 GPa, and another, PET-MAD, annealed them. r²SCAN+rVV10 then relaxed each glass's atoms and volume at 0 K. The melts were cooled under a load, which was chosen to bring six trial glasses near their measured densities. So fast a quench leaves more disorder than a real glass has, and the composition may really crystallise or unmix. The cells were relaxed in r²SCAN+rVV10 at one k-point, without spin, first by VASP and then more tightly by our DFT code, which moved a cell's atoms by up to 1.13 Å. The density, the neighbours, the spectrum and HSE06's levels are our DFT code's, of the cells as it left them. The moduli, the formation energy and any dielectric constant are VASP's, of the cells as VASP had left them. A cell counts as relaxed if no force is over 0.15 eV/Å. A learned potential proposes how the ions follow a strain or a field, and directions in which it slides are pinned. That can leave one cell's modulus a fifth too high. The moduli are Voigt's averages, an upper bound. Neighbours are counted within 0.4 Å of the sum of their covalent radii but not across four-membered rings, and their means are over the atoms. The mean bond length averages each kind of bond's median. The formation energy is from the elements' crystals and molecules, whose runs had their own cutoff and k-meshes, with no correction. The electrons' responses are plain r²SCAN's. The spectrum is our DFT code's, of independent electrons on a 2×2×2 mesh, with the empty bands raised by HSE06's shift. Tauc's line is fitted where α is 100,000 to 400,000 per cm. The index is at 1550 nm, from that spectrum alone. The index leaves out the defects' absorption, below the Tauc gap or under 0.25 eV in r²SCAN. From that cut up to the foot of the range of Tauc's fit, or to 0.2 eV above the cut if that is higher, ε₂ is capped by a curve of Tauc's form, (1 − cut/E)², which is scaled to meet the spectrum there, so that ε₂ falls to zero with no step. That shape is a choice. The index's standard error holds the cut and the cap still. A nearly gapless cell's index can be a fifth from the others'. The gap between a cell's HSE06 levels is left out where its gap at Γ in r²SCAN+rVV10 is under 0.25 eV, as such a cell may have a lower state with spin. In plain r²SCAN the mean gap of the cells whose HSE06 gaps are given is 0.52 eV at Γ, but 0.36 eV on the spectrum's mesh, so a gap at Γ can overstate a cell's band gap.", "check_against_measurements": {"summary": "Against measurements on chalcogenide films and glasses, this method's mean error, and its root-mean-square error in a change, were: density 3% low and 4% (32 cases, and 1 with no value); Young's modulus 14% low and 20% (32 cases); index 7% high and 11% (18 cases); dielectric constant κ 4% high and 24% (8 cases, and 2 with no value); Tauc gap 22% low and 29% (27 cases). Over amorphous materials of all sorts, they were 1% high and 2% for 50 bond lengths, and 1% high and 13% for 53 coordination numbers. Between like materials the Tauc gap did no better than predicting no change. There were too few cases to judge dielectric constant κ. No formation energy or thermal conductivity was compared. The check didn't have the cap on the spectrum, or our DFT code's relaxation, spectra and levels, so the errors with those are untested.", "properties": {"density": {"bar": "met", "least_change_taken_as_resolved": "10%"}, "Young's modulus": {"bar": "missed, with an error in a change of 20%, against a bar of 13% and 44% for predicting no change", "least_change_taken_as_resolved": "22%"}, "refractive index": {"bar": "missed, with an error in a change of 11%, against a bar of 3.5% and 22% for predicting no change", "least_change_taken_as_resolved": "13%"}, "mean bond length": {"bar": "missed, with an error in a change of 2.7% among films, against a bar of 2% and 22% for predicting no change", "least_change_taken_as_resolved": "4%"}, "mean coordination number": {"bar": "missed, with an error in a change of 13% (15% among films), against a bar of 10% and 69% for predicting no change", "least_change_taken_as_resolved": "17%"}}, "failed": {"Tauc gap, between like materials": "an error in a change of 29%, against a bar of 9% and 24% for predicting no change"}}, "density_g_per_cm3": {"mean": 5.252, "standard_error": 0.024, "cells": 6}, "youngs_modulus_gpa": null, "refractive_index": {"mean": 3.991, "standard_error": 0.077, "cells": 6}, "tauc_gap_ev": {"mean": 0.771, "standard_error": 0.058, "cells": 6}, "mean_coordination": {"mean": 2.4, "standard_error": 0.03, "cells": 6}, "mean_bond_length_angstrom": {"mean": 2.653, "standard_error": 0.007, "cells": 6}, "formation_energy_ev_per_atom": {"mean": 0.03, "standard_error": 0.002, "cells": 6}, "reuss_lower_bound_on_youngs_modulus_gpa": null, "neighbours": {"Ge": {"Ge": {"number": 0.033, "median_distance_angstrom": 2.491}, "Se": {"number": 3.133, "median_distance_angstrom": 2.386}, "Te": {"number": 0.833, "median_distance_angstrom": 2.615}}, "Se": {"Ge": {"number": 1.16, "median_distance_angstrom": 2.386}, "Te": {"number": 0.864, "median_distance_angstrom": 2.621}}, "Te": {"Ge": {"number": 0.132, "median_distance_angstrom": 2.615}, "Se": {"number": 0.37, "median_distance_angstrom": 2.621}, "Te": {"number": 1.799, "median_distance_angstrom": 2.821}}}, "spectrum": {"note": "Near and below the gap it includes the defect states that so fast a quench leaves. There one cell's transition can dominate, and so coarse a mesh can exaggerate it.", "photon_energy_ev": [0.3, 0.8, 1.3, 1.8, 2.3, 2.8, 3.3, 3.8], "epsilon_2": [0.0, 4.489, 6.534, 12.261, 15.238, 15.215, 13.163, 9.905]}, "each_cells_hse06_gap_between_levels_at_gamma_ev": [null, 0.834, 1.118, 0.49, 0.855, 0.542], "hse06_shift_of_the_spectrum_ev": 0.334, "each_cells_refractive_index": [4.122, 4.166, 3.631, 4.026, 3.919, 4.06], "notes_on_the_results": {"why_null": "Values of youngs_modulus_gpa and reuss_lower_bound_on_youngs_modulus_gpa that aren't known to be sound are left out.", "remarks": ["Cell 1 gave no response to a field. As VASP had left it, its gap in r²SCAN is under 0.25 eV, which is too narrow for a finite field.", "Cell 2 gave no response to a field. As VASP had left it, its ε∞ was very uneven or far too large, as a level in the gap can make it, and is left out.", "Cell 3 gave no response to a field. As VASP had left it, its Born charges missed their sum rule by over 0.1 e an atom, as a stalled run's can, and it is left out.", "Cell 4 gave no response to a field. As VASP had left it, its ε∞ was very uneven or far too large, as a level in the gap can make it, and is left out.", "HSE06's highest filled and lowest empty levels at Γ may be a defect's.", "HSE06's shift is how much further apart it puts the six levels on each side of the gap, on average, than r²SCAN does.", "Tauc's line is fitted to the cells' mean r²SCAN spectrum of independent electrons, raised by HSE06's shift, where α is 100,000 to 400,000 cm⁻¹.", "The cells that have a spectrum have a mean density of 5.252 g/cm³.", "These cells' mean spectrum absorbs at the index's wavelength (α is about 40,000 cm⁻¹, before any cap), so that figure is the real part.", "The index depends on the place and the shape of its cut. With a linear ramp from 0.2 eV below the cut to 0.2 eV above it, in place of the cap, it would be 4.107."]}, "run_times": ["melt and quench on a learned NEP in LAMMPS, and an anneal on PET-MAD-S 1.6, 6 runs (100 atoms): 1,258 to 1,329 s each on 4 vCPUs (AMD EPYC).", "r²SCAN+rVV10 relaxation in our DFT code, 6 runs (100 atoms): 87 to 472 s each on 8 vCPUs (AMD EPYC, Intel Xeon).", "r²SCAN optical spectrum and HSE06 levels in our DFT code, 6 runs (100 atoms): 131 to 181 s each on 16 vCPUs (AMD EPYC)."]}